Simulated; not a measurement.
{"formula": "CsRb2InSb2", "space_group": "Ibam", "property": "electric field gradients and quadrupole couplings", "method": {"name": "r²SCAN+rVV10", "program": "dft", "known_error": "In our tests on 74 crystals, 83 quadrupole couplings of various elements lay typically 10% from the measured ones, and within 25% four times in five, though small ones can be far off."}, "notes": ["The gradients are for atoms at rest. Vzz is the tensor's principal value of largest size. A coupling is the size of eQVzz/h, for the isotope's tabulated quadrupole moment Q (Stone, IAEA, INDC(NDS)-0833, 2021).", "Spin–orbit coupling is left out, which can move the gradients at and beside In and Sb. In our tests it moved some heavy elements' by next to nothing, and Bi's in Bi₂Se₃ by over half.", "The remaining notes are on the crystal's structure and ground state.", "Without spin–orbit coupling, a narrow gap in r²SCAN+rVV10 of a compound of Sb, Te, Hg or Tl can be too wide as well as too narrow."], "values": {"sites": {"Cs": {"Vzz_1e21_V_per_m2": -13.7, "asymmetry": 0.14, "isotope": "133Cs", "quadrupole_coupling_size_MHz": 1.14, "highest_NQR_line_MHz": 0.243}, "Rb": {"Vzz_1e21_V_per_m2": -5.49, "asymmetry": 0.56, "isotope": "87Rb", "quadrupole_coupling_size_MHz": 17.7, "highest_NQR_line_MHz": 9.31}, "In": {"Vzz_1e21_V_per_m2": 0.61, "asymmetry": 0.26, "isotope": "115In", "quadrupole_coupling_size_MHz": 11.4, "highest_NQR_line_MHz": 1.89}, "Sb": {"Vzz_1e21_V_per_m2": -25.0, "asymmetry": 0.28, "Vzz_axis": "at 88° to its shortest bond (to In)", "isotope": "121Sb", "quadrupole_coupling_size_MHz": 328, "highest_NQR_line_MHz": 96.9}}}, "structure": {"cell": {"a": 9.161, "b": 15.317, "c": 7.583}, "sites": [["Cs", "4a", 0, 0, 0.25], ["Rb", "8j", 0.1931, 0.3258, 0], ["In", "4b", 0.5, 0, 0.25], ["Sb", "8j", 0.1792, 0.5978, 0]], "relaxed_in": "r²SCAN+rVV10", "starting_structure": "a calculated one from the Alexandria database"}, "ground_state": {"method": "r²SCAN+rVV10", "program": "dft", "energy_above_hull_meV_per_atom": 24, "magnetic_order": "none"}, "notes_on_the_results": {"notes": ["By Löwdin's projections, Sb's p orbital along the axis of Vzz holds 1.56 electrons, and the two across it 1.24 each on average. These counts move charge from anions to cations, so they compare only between sites with like neighbours, and to about 0.03 electron. In our tests such counts followed large changes of a gradient, but not always those of about 10%."]}, "run_times": {"this_property": ["r²SCAN+rVV10 single point with electric field gradients (12 atoms, 75 k-points): 43 s on 4 vCPUs (Intel Xeon).", "r²SCAN+rVV10 single point (12 atoms, 75 k-points): 70 s on 4 vCPUs (Intel Xeon).", "Together these used 7.5 vCPU-minutes."]}}